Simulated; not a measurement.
{"formula": "Ba2InRuO6", "space_group": "P-3m1", "property": "dielectric response", "method": {"name": "r²SCAN finite displacements for the vibrations and the Born charges, by forces and Berry phases, and PBEsol+U (U = 3.5 eV on Ru) perturbation theory for the electronic permittivity, at 0 K, in its magnetic order and averaged over that order's domains", "program": "dft", "known_error": "In our tests on magnetic insulators, nearly all with a U, PBEsol's electronic permittivity on its own structures was typically 17% above the measured one (17 crystals, whose mean errors ran from 5 to 40%), and in CrN, where it stood in as it does here, both permittivities were about 35% above those of one measured film, but no tested crystal had a moment on a 4d or 5d metal."}, "notes": ["The indices and the reflectance, at normal incidence, hold well below the gap and above the vibrations, and the polarisability is by Clausius and Mossotti's relation. A single permittivity is a mean over directions, and the single index and the reflectance follow from the mean electronic permittivity. The principal indices are listed lowest first, and the birefringence is their spread.", "Tensors have x along a and y in the plane of a and b, and a Born tensor is that of the atom at its site's listed position, with a row for each direction of the field. An element's sites are numbered in the structure's order.", "The listed frequencies are harmonic, at Γ and transverse, with each degenerate set given once, and a negative one is imaginary. Stability away from Γ wasn't calculated.", "The remaining notes are on the crystal's structure and ground state.", "A real form can lie above another if it is made at high pressure or temperature. DFT can also misrank two forms, as r²SCAN puts rutile above anatase, and hcp Co above bcc.", "r²SCAN can choose the wrong magnetic order, or give one to a crystal that really has none."], "caution": "Some of these results are doubtful; see the notes after them.", "values": {"static_permittivity": null, "electronic_permittivity": 6.11, "ionic_permittivity": null, "refractive_index": 2.47, "principal_refractive_indices": [2.449, 2.449, 2.517], "birefringence": 0.068, "reflectance_below_the_gap": 0.18, "electronic_polarisability_Å3_per_formula_unit": 21.7, "static_permittivity_tensor": null, "electronic_permittivity_tensor": [[6.0, 0, 0], [0, 6.0, 0], [0, 0, 6.34]], "born_charges_e": [{"site": "Ba1", "mean": 2.75, "tensor": [[2.8, 0, 0], [0, 2.8, 0], [0, 0, 2.66]]}, {"site": "Ba2", "mean": 2.72, "tensor": [[2.83, 0, 0], [0, 2.83, 0], [0, 0, 2.52]]}, {"site": "Ba3", "mean": 3.02, "tensor": [[3.1, 0, 0], [0, 3.1, 0], [0, 0, 2.85]]}, {"site": "In1", "mean": 4.87, "tensor": [[4.97, 0, 0], [0, 4.97, 0], [0, 0, 4.66]]}, {"site": "In2", "mean": 3.87, "tensor": [[3.35, 0, 0], [0, 3.35, 0], [0, 0, 4.9]]}, {"site": "Ru1", "mean": 6.52, "tensor": [[6.58, 0, 0], [0, 6.58, 0], [0, 0, 6.41]]}, {"site": "Ru2", "mean": 5.39, "tensor": [[5.26, 0, 0], [0, 5.26, 0], [0, 0, 5.66]]}, {"site": "O1", "mean": -2.79, "tensor": [[-3.37, 0.99, -1.41], [0.99, -2.23, 0.81], [-1.31, 0.76, -2.76]]}, {"site": "O2", "mean": -2.62, "tensor": [[-3.18, 0.83, 1.04], [0.83, -2.22, -0.6], [1.07, -0.62, -2.45]]}, {"site": "O3", "mean": -2.41, "tensor": [[-2.45, 0.43, 0.83], [0.43, -1.95, -0.48], [0.55, -0.32, -2.83]]}], "infrared_active_frequencies_cm-1": [52, 67, 95, 99, 101, 109, 116, 159, 171, 195, 212, 218, 227, 241, 270, 327, 335, 356, 370, 378, 468, 468, 569, 579, 610, 700, 758], "permittivity_that_each_adds": null, "other_optical_frequencies_cm-1": [-79, -73, 62, 69, 82, 83, 93, 104, 105, 109, 130, 146, 156, 194, 205, 220, 232, 264, 308, 321, 338, 356, 357, 382, 467, 531, 537, 602, 614, 773, 796], "highest_polar_longitudinal_frequency_cm-1": 768}, "structure": {"cell": {"a": 5.862, "c": 14.509}, "sites": [["Ba", "2c", 0, 0, 0.2473], ["Ba", "2d", "1/3", "2/3", 0.0946], ["Ba", "2d", "1/3", "2/3", 0.4019], ["In", "1a", 0, 0, 0], ["In", "2d", "1/3", "2/3", 0.6514], ["Ru", "1b", 0, 0, 0.5], ["Ru", "2d", "1/3", "2/3", 0.8431], ["O", "6i", 0.1561, 0.8439, 0.5778], ["O", "6i", 0.1728, 0.8272, 0.9155], ["O", "6i", 0.513, 0.487, 0.2427]], "relaxed_in": "r²SCAN", "starting_structure": "a measured one from the Crystallography Open Database"}, "ground_state": {"method": "r²SCAN", "program": "dft", "energy_above_hull_meV_per_atom": 29, "magnetic_order": "antiferromagnetic"}, "notes_on_the_results": {"notes": ["Perturbation theory here doesn't take r²SCAN with spin, so the electronic permittivity is PBEsol+U's, on the same structure. HSE06 gave no electronic permittivity. One of its runs stopped before its end. So PBEsol stood in for HSE06, with a U of 3.5 eV on Ru. In our tests PBEsol+U's value was 8 to 34% above HSE06's in seven magnets, and 81% in one with a narrow gap, so it doesn't compare well with another crystal's in HSE06.", "The static permittivity is too unsure to count as a result. A vibration at Γ is imaginary, at 79i cm⁻¹, so in r²SCAN the crystal would distort, unless zero-point motion or heat holds it. The ions' response holds only at a minimum. Moving the atoms along the vibration at 79i cm⁻¹ would lower the space group to C2/m, or further, depending on how its components are combined. As calculated, the static permittivity would be 26.2 in the plane of a and b and 30.9 along c, with a mean of 27.8.", "The lowest optical vibration's kinetic energy is 94% O, and the highest one's 99% O.", "By site, the lowest vibration's kinetic energy is 91% O1.", "With so narrow a gap the electronic permittivity can be far off.", "The structure's symmetry forbids piezoelectricity.", "A comparison in PBEsol, with a U of 3.5 eV on Ru, on the crystal relaxed again, gave no result. One of its runs stopped before its end. That relaxation, and any run in PBEsol with phonons or Berry phases, count in this record's times, but not in its values.", "The remaining notes are on the crystal's structure and ground state.", "The crystal lies 29 meV per atom above another structure of this formula, one from Alexandria in space group Fm-3m.", "Without a U, the gap in r²SCAN of a compound with moments on an open d shell can be several times too narrow.", "The ground state leaves out spin–orbit coupling, which is strong on Ru, and can change or remove the moments, and with them the order and any gap."]}, "run_times": {"this_property": ["r²SCAN finite-difference Γ-point phonons with their ground state (60 atoms, 30 k-points, spin-polarised): 5.2 h on 16 vCPUs (AMD EPYC).", "r²SCAN single point with Berry-phase polarisation, 55 runs (60 atoms, 84 k-points, spin-polarised): 13 to 45 min each on 16 vCPUs (AMD EPYC), summing to 28 h.", "HSE06 single point (60 atoms, 12 k-points, spin-polarised): 2.5 min on 16 vCPUs (AMD EPYC).", "HSE06 DFPT permittivity and Born charges with their ground state, unfinished (60 atoms, 12 k-points, spin-polarised): 12 h on 32 vCPUs (AMD EPYC).", "PBEsol+U single point, 3 runs (60 atoms, spin-polarised): from 17 s (12 k-points) to 44 s (48 k-points) on 16 vCPUs (AMD EPYC), summing to 96 s.", "PBEsol+U single point with band energies, 5 runs (60 atoms, 48 k-points, spin-polarised): from 62 s (bands at 21 k-points) to 91 s (bands at 43 k-points) on 16 vCPUs (AMD EPYC), summing to 6.5 min.", "PBEsol+U DFPT permittivity and Born charges with their ground state (60 atoms, 30 k-points, 48-point k-mesh for the field's response in a reduced basis, spin-polarised): 38 min on 32 vCPUs (Intel Xeon).", "PBEsol+U relaxation (60 atoms, 12 k-points, spin-polarised, 10 steps): 67 s on 16 vCPUs (AMD EPYC).", "PBEsol+U DFPT Γ-point phonons, permittivity and Born charges with their ground state, unfinished (60 atoms, 30 k-points, spin-polarised): 7.5 h on 32 vCPUs (AMD EPYC).", "Together these used 1197 vCPU-hours."]}}